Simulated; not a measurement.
{"formula": "La2TaNbN5", "space_group": "Cmc2_1", "property": "band gap", "method": {"name": "HSE06, without phonons or spin–orbit coupling, but for the values that name the coupling", "program": "dft", "known_error": "In our tests HSE06 closed several narrow gaps, of up to 0.3 eV, and an optical one of 0.75 eV. A zero can also be false where the real crystal has a lower symmetry."}, "notes": ["The calculation keeps the crystal's symmetry, so it could miss a gap that needs orbitals or charges to order, or atoms to pair."], "structure": {"cell": {"a": 3.408, "b": 13.585, "c": 10.909}, "sites": [["La", "4a", 0, 0.1066, 0], ["La", "4a", 0, 0.147, 0.3987], ["Ta", "4a", 0, 0.2244, 0.6744], ["Nb", "4a", 0, 0.4662, 0.2298], ["N", "4a", 0, 0.0549, 0.6414], ["N", "4a", 0, 0.2784, 0.0485], ["N", "4a", 0, 0.316, 0.2969], ["N", "4a", 0, 0.3677, 0.6862], ["N", "4a", 0, 0.4921, 0.8974]], "relaxed_in": "r²SCAN", "starting_structure": "a calculated one from the Alexandria database"}, "values": {"band_gap_eV": 0.0, "band_gap_with_spin_orbit_eV": 0.0}, "ground_state": {"method": "r²SCAN", "program": "dft", "energy_above_hull_meV_per_atom": 78, "band_gap_eV": 0.0, "band_gap_with_spin_orbit_eV": 0.0, "magnetic_order": "none"}, "notes_on_the_results": {"notes": ["When HSE06 is made self-consistent with spin–orbit coupling, there is still no gap."]}, "run_times": {"this_property": ["HSE06 single point with band energies (18 atoms, 80 k-points, bands at 6 k-points): 2.1 min on 16 vCPUs (Intel Xeon).", "HSE06 single point (18 atoms, 80 k-points): 71 s on 16 vCPUs (Intel Xeon).", "r²SCAN+SOC single point with band energies (18 atoms, 120 k-points, with a search for the band edges over many further k-points): 99 s on 16 vCPUs (Intel Xeon).", "HSE06+SOC single point with band energies (18 atoms, 80 k-points, bands at 1 k-point): 11 min on 32 vCPUs (Intel Xeon).", "Together these used 7.3 vCPU-hours."]}}